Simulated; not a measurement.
{"formula": "Cu2HgSiS4", "space_group": "Pmn2_1", "property": "Seebeck coefficient against doping and temperature", "of": {"carriers": "holes"}, "method": {"name": "Boltzmann equation at a constant relaxation time, on HSE06's bands with spin–orbit coupling, as our own script fitted them to its levels and r²SCAN's", "program": "The DFT code and BoltzTraP2 26.3.1", "known_error": "In our tests on 16 doped crystals with gaps under 1 eV in r²SCAN, it missed 66 measured coefficients by 20 μV/K in the median, and nine in ten by under 70."}, "notes": ["BoltzTraP2 interpolated the bands from 147 k-points that symmetry leaves distinct, and misses further points near the edges by about 2 meV.", "Each mass is that of one parabolic band with as many holes and the same conductivity or Seebeck coefficient.", "The values without an axis are for grains of all orientations side by side.", "While one sign of carrier conducts, the coefficient depends on how the relaxation time changes with energy, and not on its length. The second set of values has scattering in proportion to the density of states, which in doped crystals missed measurements by more, nearly always falling short, and sometimes had the wrong sign.", "Doping only moves the Fermi level in the static crystal's bands, which is crude at 10²¹ per cm³. Phonon drag and polarons are left out, and whether the crystal can be so doped or so heated isn't calculated.", "The remaining notes are on the crystal's structure and ground state.", "r²SCAN puts Cu's and Ag's filled d levels too high, so such a compound's gap is typically 0.6 to 1.1 eV too narrow, and can close."], "caution": "Some of these results are doubtful; see the notes after them.", "structure": {"cell": {"a": 7.611, "b": 6.447, "c": 6.267}, "sites": [["Cu", "4b", 0.2489, 0.1734, 0], ["Hg", "2a", 0, 0.3479, 0.4949], ["Si", "2a", 0, 0.6812, 0.0056], ["S", "2a", 0, 0.3575, 0.0894], ["S", "2a", 0, 0.7117, 0.6648], ["S", "4b", 0.2228, 0.8407, 0.1362]], "relaxed_in": "r²SCAN", "starting_structure": "a calculated one from the Materials Project"}, "values": {"net_doping_per_cm3": [1e+18, 1e+19, 1e+20, 1e+21], "seebeck_coefficient_microvolt_per_K": {"300 K": [545, 351, 182, 68], "600 K": [674, 476, 286, 128], "900 K": [742, 544, 348, 171]}, "seebeck_coefficient_with_scattering_by_density_of_states_microvolt_per_K": {"300 K": [444, 252, 97, 26], "600 K": [573, 376, 192, 60], "900 K": [646, 449, 256, 94]}, "seebeck_coefficient_by_axis_microvolt_per_K": {"a": {"300 K": [531, 337, 173, 68], "600 K": [666, 469, 280, 126], "900 K": [735, 537, 342, 165]}, "b": {"300 K": [560, 364, 185, 54], "600 K": [667, 469, 276, 122], "900 K": [737, 539, 344, 173]}, "c": {"300 K": [571, 376, 202, 76], "600 K": [694, 497, 304, 136], "900 K": [756, 558, 362, 179]}}, "conductivity_over_relaxation_time_1e18_per_ohm_m_s": {"300 K": [0.027, 0.26, 2.4, 20], "600 K": [0.022, 0.22, 2.1, 18], "900 K": [0.019, 0.19, 1.9, 17]}, "conductivity_over_relaxation_time_by_axis_1e18_per_ohm_m_s": {"a": {"300 K": [0.047, 0.46, 4.0, 30], "600 K": [0.035, 0.35, 3.4, 28], "900 K": [0.029, 0.29, 2.9, 25]}, "b": {"300 K": [0.016, 0.16, 1.5, 11], "600 K": [0.013, 0.13, 1.3, 10], "900 K": [0.011, 0.11, 1.1, 9.3]}, "c": {"300 K": [0.018, 0.18, 1.8, 18], "600 K": [0.017, 0.17, 1.7, 17], "900 K": [0.016, 0.16, 1.6, 15]}}, "undoped_seebeck_coefficient_microvolt_per_K": {"900 K": -618}, "undoped_seebeck_coefficient_with_scattering_by_density_of_states_microvolt_per_K": {"900 K": -908}, "undoped_seebeck_coefficient_by_axis_microvolt_per_K": {"a": {"900 K": -580}, "b": {"900 K": -637}, "c": {"900 K": -660}}, "undoped_conductivity_over_relaxation_time_1e18_per_ohm_m_s": {"900 K": 0.00024}, "undoped_conductivity_over_relaxation_time_by_axis_1e18_per_ohm_m_s": {"a": {"900 K": 0.00033}, "b": {"900 K": 0.00015}, "c": {"900 K": 0.00024}}, "undoped_carriers_of_each_sign_per_cm3": {"900 K": 2100000000000000.0}, "fermi_level_below_the_valence_band_top_eV": {"300 K": [-0.09, -0.03, 0.04, 0.18], "600 K": [-0.26, -0.14, -0.01, 0.16], "900 K": [-0.46, -0.28, -0.1, 0.12]}, "conductivity_mass_in_electron_masses": {"300 K": [1.1, 1.1, 1.2, 1.4], "600 K": [1.3, 1.3, 1.3, 1.5], "900 K": [1.5, 1.5, 1.5, 1.7]}, "seebeck_mass_in_electron_masses": {"300 K": [1.5, 1.5, 1.8, 2.3], "600 K": [2.0, 2.0, 2.1, 2.5], "900 K": [2.3, 2.3, 2.3, 2.5]}, "highest_power_factor_over_relaxation_time_1e10_W_per_m_K2_s": {"300 K": 9.9, "600 K": 30, "900 K": 49}, "doping_at_that_power_factor_per_cm3": {"300 K": 4e+20, "600 K": 1e+21, "900 K": 1e+21}, "seebeck_coefficient_at_that_power_factor_microvolt_per_K": {"300 K": 109, "600 K": 128, "900 K": 171}, "gap_of_these_bands_eV": 1.64}, "ground_state": {"method": "r²SCAN", "program": "dft", "energy_above_hull_meV_per_atom": 0, "magnetic_order": "none"}, "notes_on_the_results": {"notes": ["The bands are r²SCAN's, corrected by a fit to HSE06's own levels at 38 k-points. Near the edges the fit misses a point that is left out of it by about 7 meV, on average.", "The bands have a gap of 1.64 eV, against a gap of 0.73 eV in r²SCAN with spin–orbit coupling.", "Within 0.3 eV of their top, the valence bands have maxima at Γ (one valley), at the zone-boundary point k = (0, 0.5, 0) (one valley, 0.03 eV lower), at Γ (one valley, 0.08 eV lower) and at Γ (one valley, shared by 2 bands, 0.18 eV lower). Here k is in the reciprocal axes of the conventional cell. Valleys with a barrier of under 15 meV between them count as one.", "The undoped values hang on the gap, and the coefficient above all on the assumption that electrons and holes have the same relaxation time. At 900 K they hold only for a perfect crystal, since a real one's defects can outnumber so few carriers. At 900 K the coefficient can be tens of μV/K off, since the sums count no state over 18 kT from the Fermi level. At 300 and 600 K the gap is too wide for the sums to give them.", "The highest power factor is sought among the dopings of 10¹⁷ to 10²¹ per cm³ that give the coefficient the carriers' own sign, and leave the Fermi level within 0.5 eV of the gap. At 600 and 900 K it is still rising at one of those limits."]}, "run_times": {"this_property": ["r²SCAN+SOC single point with band energies, 7 runs (16 atoms, 72 k-points): from 47 s (bands at 8 k-points) to 4.2 min (bands at 76 k-points) on 16 vCPUs, summing to 14 min.", "Gaussian-process model of a hybrid's correction to the bands, 3 runs: 1 to 2 s each on 4 vCPUs (AMD EPYC), summing to 4 s.", "HSE06+SOC single point with band energies, 5 runs (16 atoms, 3×3×3 k-mesh, bands at 6 k-points, light settings): 3.2 to 10 min each on 32 vCPUs, summing to 33 min.", "BoltzTraP2, band interpolation and Boltzmann transport (16 atoms, 20 bands, 147 irreducible k-points): 7 s on 4 vCPUs (AMD EPYC).", "BoltzTraP2, band interpolation and search for valleys (16 atoms, 20 bands, 147 irreducible k-points): 5 s on 4 vCPUs (AMD EPYC).", "Together these used 21 vCPU-hours."]}}